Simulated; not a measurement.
{"formula": "K2RuBr4Cl2", "space_group": "C2/m", "property": "band gap", "method": {"name": "HSE06, without phonons or spin–orbit coupling", "program": "dft", "known_error": "In our one test on a magnet of a 4d or 5d metal HSE06's gap was about 2 eV wider than the measured one, and in 44 magnetic insulators of 3d metals it missed by 0.7 eV on average."}, "notes": ["Whether the gap is direct is judged in the zone of the magnetic cell, which is twice as large as the crystal's primitive cell and folds its bands.", "The remaining notes are on the crystal's structure and ground state.", "r²SCAN+rVV10 can choose the wrong magnetic order, or give one to a crystal that really has none."], "caution": "The crystal's structure or ground state is in some doubt; see the notes after the results.", "values": {"band_gap_eV": 1.74, "gap_type": "indirect", "least_direct_gap_eV": 1.8}, "structure": {"cell": {"a": 11.782, "b": 7.32, "c": 7.449, "beta": 128.46}, "sites": [["K", "4i", 0.249, 0, 0.7232], ["Ru", "2a", 0, 0, 0], ["Br", "8j", 0.0272, 0.241, 0.79], ["Cl", "4i", 0.2466, 0, 0.2874]], "relaxed_in": "r²SCAN+rVV10", "starting_structure": "a calculated one from the Alexandria database"}, "ground_state": {"method": "r²SCAN+rVV10", "program": "dft", "energy_above_hull_meV_per_atom": 0, "band_gap_eV": 0.41, "magnetic_order": "antiferromagnetic"}, "notes_on_the_results": {"notes": ["The remaining notes are on the crystal's structure and ground state.", "The ground state leaves out spin–orbit coupling, which is strong on Ru, and can change or remove the moments, and with them the order and any gap."]}, "run_times": {"this_property": ["HSE06 single point with band energies (18 atoms, 3×3×3 k-mesh, bands at 8 k-points, spin-polarised): 1.7 min on 32 vCPUs (Intel Xeon)."]}}